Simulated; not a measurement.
{"formula": "Pd6AgZn", "space_group": "C2/m", "property": "relaxed structure and formation energy", "method": {"name": "r²SCAN", "program": "dft", "known_error": "On alloys and other crystals with few anions or none in our tests, it missed measured formation enthalpies by 0.05 eV per atom and volumes by 1.5% on average. Its competing phases and elements may have used any of our builds. Put on one zero, their energies agreed within 0.13 meV per atom in nine of ten, but about one magnetic run in fifty ended in another state."}, "notes": ["A learned potential took the relaxation's first steps, and DFT finished it. No distortion of lower symmetry was looked for, except any that an order of spins or orbitals brings, so the crystal may be unstable against one.", "The hull is built from a list of measured and predicted phases of these elements, in the same method. Most of those were relaxed by a learned potential and then loosely by DFT, which in a few left the potential's cell as it was.", "In our tests the cohesive energies of 22 transition metals missed by 0.4 eV per atom on average, and a compound carries its elements' errors in proportion.", "The states at the Fermi level are averaged over about 0.1 eV.", "A label such as Pd1 counts that element's sites, in the structure's order.", "The formation energy is relative to fcc Pd (ferromagnetic in r²SCAN, unlike the real metal; the moments lower that metal by about 10 meV per Pd atom), fcc Ag and hcp Zn.", "Our list of phases has no other structure of this formula, so none was compared."], "structure": {"cell": {"a": 8.88, "b": 3.882, "c": 7.727, "beta": 115.77}, "sites": [["Pd", "4i", 0.248, 0, 0.8694], ["Pd", "4i", 0.249, 0, 0.3782], ["Pd", "4i", 0.4985, 0, 0.2596], ["Ag", "2a", 0, 0, 0], ["Zn", "2c", 0, 0, 0.5]], "relaxed_in": "r²SCAN", "before_relaxation": {"source": "a calculated one from the Alexandria database", "space_group": "C2/m", "cell": {"a": 8.938, "b": 3.929, "c": 7.839, "beta": 116.1}, "sites": [["Pd", "4i", 0.2478, 0, 0.8694], ["Pd", "4i", 0.2499, 0, 0.3784], ["Pd", "4i", 0.4986, 0, 0.2583], ["Ag", "2a", 0, 0, 0], ["Zn", "2c", 0, 0, 0.5]]}}, "values": {"formation_energy_eV_per_atom": -0.19, "energy_above_hull_meV_per_atom": 13, "cohesive_energy_eV_per_atom": 3.81, "band_gap_eV": 0.0, "states_at_fermi_level_per_eV_per_atom": 0.84, "unenhanced_sommerfeld_coefficient_mJ_per_K2_per_mol_of_atoms": 1.99, "density_g_per_cm3": 11.24, "volume_Å3_per_atom": 14.99, "magnetic_order": "none", "dimensions_of_bonding": 3, "is_polar": false, "nearest_neighbours_Å": {"Pd–Zn": 2.68, "Pd–Pd": 2.7, "Pd–Ag": 2.79}, "neighbours": {"Pd1": "8 Pd at 2.73 to 2.86 Å, 1 Zn at 2.74 Å and 3 Ag (1 at 2.79 and 2 at 2.80 Å) [cuboctahedron]", "Pd2": "8 Pd at 2.70 to 2.79 Å, 3 Zn (1 at 2.75 and 2 at 2.79 Å) and 1 Ag at 2.79 Å [cuboctahedron]", "Pd3": "2 Zn at 2.68 Å, 8 Pd at 2.72 to 2.86 Å and 2 Ag at 2.80 Å [cuboctahedron]", "Ag": "12 Pd (4 at 2.79 and 8 at 2.80 Å) [cuboctahedron]", "Zn": "12 Pd at 2.68 to 2.79 Å [cuboctahedron]"}, "shortest_distances_of_other_pairs_Å": {"Ag–Zn": 3.86, "Ag–Ag": 3.88, "Zn–Zn": 3.88}, "lowest_mixture_of_other_formulas": [{"formula": "Pd8Zn", "space_group": "I4/mmm", "share_of_atoms": 0.562, "formation_energy_eV_per_atom": -0.166, "structure_is_from": "OQMD"}, {"formula": "PdAg", "space_group": "R-3m", "share_of_atoms": 0.25, "formation_energy_eV_per_atom": -0.076, "structure_is_from": "the Materials Project"}, {"formula": "Pd2Zn", "space_group": "Pnma", "share_of_atoms": 0.188, "formation_energy_eV_per_atom": -0.48, "structure_is_from": "the Materials Project"}], "energy_above_that_mixture_meV_per_atom": 13}, "notes_on_the_results": {"notes": ["No lower state came from starting with parallel or opposed spins."]}, "run_times": {"relaxation_and_ground_state": ["The learned potential PET-MAD, first guess at the structure, which DFT may not use (8 atoms): 17 s on 4 vCPUs (Intel Xeon).", "r²SCAN single point, 10 runs (8 atoms): from 10 s (81 k-points, spin-polarised) to 37 s (288 k-points, spin-polarised, light settings) on 4 vCPUs (AMD EPYC), summing to 4.1 min.", "r²SCAN single point (8 atoms, 810 k-points): 10 s on 16 vCPUs (AMD EPYC).", "r²SCAN relaxation, 2 runs (8 atoms): 11 s (375 k-points, 6 steps) and 22 s (810 k-points, 4 steps) on 16 vCPUs (AMD EPYC).", "r²SCAN single point with band energies (8 atoms, 400 k-points, bands at 546 k-points): 16 s on 16 vCPUs (AMD EPYC).", "Together these used 33 vCPU-minutes."]}}